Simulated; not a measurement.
{"fragment": "NH2", "formula": "H2N", "covered_by": "Cl*, 4 in the cell, or 4.0 a nm²", "face": "Rh(111)", "about": "Part of a network of reactions for the thermal atomic layer deposition of Rh on itself. The slab was cut from the crystal at rev-vdW-DF2's lattice (a = 3.811 Å), and is 6.6 Å thick, with its lowest 50% of atoms held. In rev-vdW-DF2's tests of this slab with Cl, CO and an adatom, a finer k-mesh than the energies' moved an energy of adsorption by up to 0.01 eV (0.6%), a wider cell (where the site was the same) by 0.04 eV (2.1%), and more held layers by 0.06 eV (3.0%), where the percentages are of those energies' mean size. The clean slab has no moment in rev-vdW-DF2, but r²SCAN+rVV10 has a magnetic state that is 3 meV an atom lower, which isn't used.", "method": "Plane-wave PAW DFT in our DFT code. rev-vdW-DF2 made the structures and vibrations, from starts that learned potentials proposed, and r²SCAN+rVV10, optB88-vdW and RPBE are single points on those structures. optB88-vdW is close kin to rev-vdW-DF2, so their agreement shows little. RPBE has no dispersion, so it binds large fragments too weakly, to the slab and to each other. A star marks what is adsorbed. Energies are electronic, with no zero-point energy unless they say so. PET-MAD ran with D3 dispersion. The slab is Rh64, with its lowest 32 atoms held, in a cell of 1.01 nm² by 22.5 Å, with a dipole correction. Its k-mesh is 2×2 shifted for structures and 3×3 shifted for energies, which are extrapolated from a Gaussian smearing of 0.2 eV. Each energy had a search for lower electronic states. rev-vdW-DF2's also tested for a magnet, and the other methods have spin only where it found one. In a bond or a structure the slab's atoms are marked (s) and the layer's (l), and z is from the slab's highest atom under the layer alone. Atoms count as bonded within 1.22 times the sum of their covalent radii plus 0.1 Å, and hollows of different stacking aren't told apart. Wavenumbers are with the slab held still, so by the reduced mass the stretch of a bond to one of its atoms is too low, by up to about half where that atom is much the lighter. The layer is held still too, so the stretch of a heavy atom's bond to one of its light atoms can be several times too low. The layer's copies are spectators, and whatever the equation names is added to them. Every structure has that same count, which stay whole on the slab but are arranged anew, and its energy is taken against the layer alone, as its own search arranged it, which needn't be the lowest way. What is added can squeeze the spectators into the rest of a small cell, which can cost more than on a wide face at this coverage. Only a metal atom that is added, bare or in a complex, may bond to spectators, and not if one of its ligands is their like. Any other bond to one counts as another species, and so as another step. Whether such a layer would form, or last at a process's temperature, isn't tested here.", "the_layer_alone_in_rev-vdW-DF2": {"copies_by_their_bonds": {"Cl to 3 Rh": 4}}, "known_errors": ["Against 9 binding energies of H, O and small molecules on Ru, Rh and Ir, derived from measurements, the mean absolute error was 0.33 eV (29% of the mean size) in rev-vdW-DF2, 0.49 (43%) in r²SCAN+rVV10, 0.33 (29%) in optB88-vdW and 0.29 (25%) in RPBE. In rev-vdW-DF2, all of them were too strong. RPBE's error is mostly that of NH₃ and two alkanes, which it binds too weakly or not at all. In rev-vdW-DF2, 7 differences between them of over 0.2 eV (0.61 on average) were 25% off, and 100% had the right sign. So rev-vdW-DF2 missed our pass mark (0.2 eV and 25%, with differences under 50% off and 85% right in sign). Trends between faces are barely tested. No measured case had a halogen, a precursor or a large ligand, or was on Mo or a compound.", "That check is of clean faces. Among spectators only two values were checked, water's binding among O on Ru and CO's barrier to burning among O on Rh (with 0.44 of a layer, against the measured 0.5), and the mean absolute error was 0.18 eV (20% of the mean size) in rev-vdW-DF2, 0.33 (37%) in r²SCAN+rVV10, 0.18 (21%) in optB88-vdW and 0.27 (30%) in RPBE. These are too few for a pass.", "A lower arrangement may exist. A fragment that is no step's reactant has seldom had such a start.", "Of 161 random states and tops on covered faces, a search twice as long from another seed found one lower by over 0.1 eV for 29 (18%), by 1.12 eV at most, and only a higher one for 25. It found one for 1 of the 2 that had none.", "In 14 random cases with no spin in the narrower cells, VASP's r²SCAN+rVV10 gave the saddles' heights over their two ends within 0.008 eV of this program's on average (1.0% of their mean size), and 0.04 eV at worst."], "search": "The learned potential PET-MAD relaxed 72 starts, and then 32 changes to the lowest. Some were set aside, as it bonded to a spectator (1 start). Another learned potential relaxed the lowest again. DFT relaxed 5 of the proposed structures.", "reaction": "NH3(g) → NH2* + 0.5 H2(g)", "its_energy_eV": {"covered": {"rev-vdW-DF2": -0.38, "r²SCAN+rVV10": -0.47, "optB88-vdW": -0.39, "RPBE": 0.26, "range": "0.73 eV, 195% of their mean size (0.09 eV without RPBE)", "signs": "differ, but only by RPBE's"}, "clean": {"rev-vdW-DF2": -0.48, "r²SCAN+rVV10": -0.57, "optB88-vdW": -0.48, "RPBE": 0.08}}, "rise_from_the_clean_face_eV": {"rev-vdW-DF2": 0.1, "r²SCAN+rVV10": 0.1, "optB88-vdW": 0.09, "RPBE": 0.18, "range": "0.09 eV, 77% of their mean size (0.01 eV without RPBE)", "signs": "agree"}, "in_rev-vdW-DF2": {"bonded": "N to 2 Rh", "bonded_on_the_clean_face": "N to 2 Rh", "bonds_to_the_slab_Å": {"N1–Rh(s)": [2.06, 2.06]}, "own_bonds_Å": {"N1–H2": 1.02, "N1–H3": 1.02}, "bader_charge_e": -0.21, "bader_charges_e": {"N1": -0.97, "H2": 0.38, "H3": 0.38}, "work_function_eV": {"the_layer_alone": 5.21, "with_it": 4.94}, "wavenumbers_cm-1": "226 319 480 675 679 734 1484 3324 3419", "to_the_nearest_spectators_Å": ["H2–Cl(l) 2.69", "H3–Cl(l) 2.70", "N1–Cl(l) 4.36"], "structure_Å": "N1 0.00 0.00 1.64; H2 -0.03 -0.83 2.24; H3 0.04 0.84 2.23; Rh(s) -1.31 0.04 0.05; Rh(s) 1.32 0.00 0.06; Cl(l) -1.38 -3.14 1.86; Cl(l) 1.39 3.15 1.91; Cl(l) -4.06 1.57 1.86"}, "run_times": ["a search for a fragment's layers with the learned potential PET-MAD (80 atoms): 1,320 s on 16 vCPUs (AMD EPYC).", "anneals by molecular dynamics, and relaxations with a learned potential, and not DFT (68 atoms): 90 s on one shared H100.", "relaxations with a learned potential, and not DFT, 2 runs (68 to 71 atoms): 1 s each on one shared H100.", "rev-vdW-DF2 relaxation of a slab in our DFT code, 9 runs (68 to 71 atoms): 31 to 168 s each on 16 vCPUs (AMD EPYC, Intel Xeon).", "rev-vdW-DF2 single point on a slab in our DFT code, with a search for lower electronic states, 3 runs (68 to 71 atoms): 21 to 363 s each on 16 vCPUs (AMD EPYC, Intel Xeon).", "a search for a fragment's poses with the learned potential PET-MAD (67 atoms): 59 s on 16 vCPUs (AMD EPYC).", "a search for a fragment's poses among spectators with the learned potential PET-MAD (71 atoms): 152 s on 16 vCPUs (AMD EPYC).", "r²SCAN+rVV10 single point on a slab in our DFT code, with a search for lower electronic states, 2 runs (68 to 71 atoms): 103 to 121 s each on 16 vCPUs (AMD EPYC).", "optB88-vdW single point on a slab in our DFT code, with a search for lower electronic states, 2 runs (68 to 71 atoms): 36 to 45 s each on 16 vCPUs (AMD EPYC).", "RPBE single point on a slab in our DFT code, with a search for lower electronic states, 2 runs (68 to 71 atoms): 30 to 129 s each on 16 vCPUs (AMD EPYC, Intel Xeon).", "rev-vdW-DF2 force constants of an adsorbate by finite differences in our DFT code (71 atoms): 459 s on 16 vCPUs (Intel Xeon)."]}